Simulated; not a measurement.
{"formula": "Mg3Pt2In", "space_group": "Cmmm", "property": "orbital make-up of the electronic states", "method": {"name": "r²SCAN, with Löwdin's projections of the states", "program": "our DFT code", "known_error": "In our tests on 61 crystals, our DFT code and VASP agreed within 0.05 eV on a centre and 1 point on a share nine times in ten, but another choice of orbitals often changes a share by 10 to 60% of itself, and typically moves a centre by 0.1 eV, or by 0.3 for an early metal's d and 0.7 for a metal's p."}, "notes": ["Our DFT code projects the states on free atoms' orbitals, made orthogonal by Löwdin's method, and our own script averages over energy, so counts and shares are approximate.", "A shell's centre is the mean energy of the middle 80% of its filled states, over all its element's atoms, and its marks are the means around their 10% and 90% points. Its count includes its share of the bonds, so a formally empty shell has one too.", "Energies are from the Fermi level, and states are counted down to −12 eV, or −17 for In 5s and In 5p. A shell may have gaps between its marks, so its centre is a mean and needn't be a level. Weight in a distant band can pull a mark far out, and the centre too.", "Densities of states are of both spins, and are converged to about 5%, except beside narrow peaks and in dips. Those at the Fermi level are averaged over about 0.1 eV, so beside a steep edge they take in its tail.", "These states are calculated without spin–orbit coupling, which would split In 5p and Pt 5d."], "caution": "Some of these results are doubtful; see the notes after them.", "structure": {"cell": {"a": 4.264, "b": 12.877, "c": 3.783}, "sites": [["Mg", "2a", 0, 0, 0], ["Mg", "4j", 0, 0.1786, 0.5], ["Pt", "4i", 0, 0.3374, 0], ["In", "2c", 0.5, 0, 0.5]], "relaxed_in": "r²SCAN", "starting_structure": "a calculated one from the Alexandria database"}, "values": {"filled_shells": {"Pt 5d": {"electrons_per_atom": 9.4, "centre_eV": -3.22, "lower_mark_eV": -4.5, "upper_mark_eV": -1.8}, "In 5s": {"electrons_per_atom": 1.4, "centre_eV": -6.37, "lower_mark_eV": -8.8, "upper_mark_eV": -1.7}, "In 5p": {"electrons_per_atom": 3.1, "centre_eV": -3.36, "lower_mark_eV": -6.6, "upper_mark_eV": -0.5}}, "states_at_the_fermi_level_per_eV_per_atom": 0.3, "mean_states_per_eV_per_atom_in_ranges_from_the_fermi_level": {"−1.5 to 0 eV": 0.35, "−0.3 to 0 eV": 0.32, "0 to 0.3 eV": 0.28, "0 to 1.5 eV": 0.26}, "shares_at_the_fermi_level_percent": {"In 5p": 30, "Pt 5d": 22, "In 5s": 4, "the rest": 44}, "states_at_the_fermi_level_per_eV_per_atom_of_its_element": {"Pt 5d": 0.2, "In 5s": 0.079, "In 5p": 0.54}}, "ground_state": {"method": "r²SCAN", "program": "our DFT code", "energy_above_hull_meV_per_atom": 117, "magnetic_order": "none"}, "notes_on_the_results": {"notes": ["Within 1.5 eV of the Fermi level the density of states, per eV and atom and averaged over about 0.1 eV, is highest (0.42) at −1.45 eV. Within 1.5 eV of the Fermi level it is lowest (0.23) at +0.85 eV.", "The rest of the states lies in shells that aren't named, such as most elements' outer s, or in no orbital, as between the atoms. At the Fermi level it is so large that the named shells are a poor description. Most metals' empty p shells aren't projected on, so their neighbours' counts and shares take in part of that weight.", "The remaining notes are on the crystal's structure and ground state.", "Another structure of this formula, one built by analogy with a form of Mg₃Pt₂Al, in space group Fd-3m, lies 81 meV per atom below the crystal."]}, "run_times": {"this_property": ["Our DFT code, r²SCAN single point with density of states (6 atoms, 9×9×9 k-mesh, 4,352-point k-mesh for the density of states): 8 s on 16 vCPUs (AMD EPYC)."]}}